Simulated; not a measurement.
{"formula": "Mg2GaAl", "space_group": "C2/m", "property": "relaxed structure and formation energy", "method": {"name": "r²SCAN", "program": "dft", "known_error": "On alloys and other crystals with few anions or none in our tests, it missed measured formation enthalpies by 0.05 eV per atom and volumes by 1.5% on average. Its competing phases and elements may have used any of our builds. Put on one zero, their energies agreed within 0.13 meV per atom in nine of ten, but about one magnetic run in fifty ended in another state."}, "notes": ["A learned potential took the relaxation's first steps, and DFT finished it. No distortion of lower symmetry was looked for, except any that an order of spins or orbitals brings, so the crystal may be unstable against one.", "The hull is built from a list of measured and predicted phases of these elements, in the same method. Most of those were relaxed by a learned potential and then loosely by DFT, which in a few left the potential's cell as it was.", "The states at the Fermi level are averaged over about 0.1 eV.", "A label such as Mg1 counts that element's sites, in the structure's order.", "The formation energy is relative to hcp Mg, α-Ga and fcc Al.", "Our list of phases has no other structure of this formula, so none was compared."], "structure": {"cell": {"a": 9.353, "b": 4.234, "c": 8.526, "beta": 117.77}, "sites": [["Mg", "2a", 0, 0, 0], ["Mg", "2c", 0, 0, 0.5], ["Mg", "4i", 0.4866, 0, 0.2423], ["Ga", "4i", 0.2538, 0, 0.8606], ["Al", "4i", 0.2483, 0, 0.3814]], "relaxed_in": "r²SCAN", "before_relaxation": {"source": "a calculated one from the Alexandria database", "space_group": "C2/m", "cell": {"a": 9.4, "b": 4.31, "c": 8.529, "beta": 117.26}, "sites": [["Mg", "2a", 0, 0, 0], ["Mg", "2c", 0, 0, 0.5], ["Mg", "4i", 0.489, 0, 0.2445], ["Ga", "4i", 0.2534, 0, 0.8646], ["Al", "4i", 0.2482, 0, 0.382]]}}, "values": {"formation_energy_eV_per_atom": -0.061, "energy_above_hull_meV_per_atom": 55, "cohesive_energy_eV_per_atom": 2.52, "band_gap_eV": 0.0, "states_at_fermi_level_per_eV_per_atom": 0.34, "unenhanced_sommerfeld_coefficient_mJ_per_K2_per_mol_of_atoms": 0.81, "density_g_per_cm3": 3.23, "volume_Å3_per_atom": 18.67, "magnetic_order": "none", "dimensions_of_bonding": 3, "is_polar": false, "nearest_neighbours_Å": {"Mg–Ga": 2.88, "Al–Al": 2.92}, "neighbours": {"Mg1": "6 Ga (4 at 2.94 and 2 at 3.11 Å), 2 Al at 2.99 Å and 4 Mg at 3.00 Å [cuboctahedron]", "Mg2": "2 Ga at 2.88 Å, 6 Al (2 at 2.93 and 4 at 2.97 Å) and 4 Mg at 3.01 Å [cuboctahedron]", "Mg3": "4 Ga (2 at 2.91, 1 at 2.94 and 1 at 2.95 Å), 4 Al (1 at 2.97, 1 at 3.00 and 2 at 3.03 Å) and 4 Mg (2 at 3.00 and 2 at 3.01 Å) [cuboctahedron]", "Ga": "8 Mg at 2.88 to 3.11 Å, 2 Al at 2.95 Å and 2 Ga at 3.21 Å [cuboctahedron]", "Al": "2 Al at 2.92 Å, 8 Mg at 2.93 to 3.03 Å and 2 Ga at 2.95 Å [cuboctahedron]"}, "lowest_mixture_of_other_formulas": [{"formula": "Mg2Ga", "space_group": "P-62c", "share_of_atoms": 0.75, "formation_energy_eV_per_atom": -0.154, "structure_is_from": "the Materials Project"}, {"formula": "Al", "share_of_atoms": 0.25}], "energy_above_that_mixture_meV_per_atom": 55}, "notes_on_the_results": {"notes": ["No lower state came from starting with parallel or opposed spins."]}, "run_times": {"relaxation_and_ground_state": ["The learned potential PET-MAD, first guess at the structure, which DFT may not use (8 atoms): 10 s on 4 vCPUs (AMD EPYC).", "r²SCAN single point, 6 runs (8 atoms): from 6 s (240 k-points, light settings) to 17 s (240 k-points, spin-polarised, light settings) on 4 vCPUs (AMD EPYC), summing to 61 s.", "r²SCAN single point, 5 runs: from 6 s to 9 s (both of those: 16 atoms, 120 k-points, spin-polarised, light settings) on 16 vCPUs (AMD EPYC), summing to 36 s.", "r²SCAN relaxation, 2 runs (8 atoms): 10 s (288 k-points, 5 steps) and 11 s (576 k-points, 4 steps) on 16 vCPUs (AMD EPYC).", "r²SCAN single point with band energies (8 atoms, 324 k-points, bands at 432 k-points): 9 s on 16 vCPUs (AMD EPYC).", "Together these used 22 vCPU-minutes."]}}